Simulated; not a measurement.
{"formula": "Tl3Zn2SnF9", "space_group": "P-3m1", "property": "spin–orbit splittings at the band edges", "method": {"name": "r²SCAN with spin–orbit coupling", "program": "dft", "known_error": "In our tests on 11 semiconductors with no atom heavier than tellurium, r²SCAN's split-off energies were typically 5% under the measured ones (in Carrier and Wei, arXiv:cond-mat/0403409), while its gaps are usually too narrow, and its spin splittings have had only one test against measurement (Sakano et al., arXiv:1205.3005)."}, "notes": ["The bands, and so the gap, were made self-consistent with spin–orbit coupling, with no atom moved.", "The crystal has an inversion, which with time reversal keeps every level twofold, so no band's spins are split.", "The remaining notes are on the crystal's structure and ground state.", "Without spin–orbit coupling, the gap in r²SCAN of a halide of Tl or Pb is typically about 10% too narrow.", "With spin–orbit coupling a gap in r²SCAN is usually too narrow, so it needn't be nearer the real one than the gap without."], "structure": {"cell": {"a": 5.993, "c": 7.65}, "sites": [["Tl", "1a", 0, 0, 0], ["Tl", "2d", "1/3", "2/3", 0.3049], ["Zn", "2d", "1/3", "2/3", 0.8474], ["Sn", "1b", 0, 0, 0.5], ["F", "3e", 0.5, 0, 0], ["F", "6i", 0.1751, 0.8249, 0.6964]], "relaxed_in": "r²SCAN", "starting_structure": "a calculated one from the Alexandria database"}, "values": {"r²SCAN_gap_without_the_coupling_eV": 3.06, "r²SCAN_gap_with_the_coupling_eV": 2.83, "valence_top_at": "H", "conduction_bottom_at": "H", "valence_spin_splitting_meV": 0, "valence_spin_splitting_coefficient_α_eV_Å": 0, "conduction_spin_splitting_meV": 0, "conduction_spin_splitting_coefficient_α_eV_Å": 0}, "ground_state": {"method": "r²SCAN", "program": "dft", "energy_above_hull_meV_per_atom": 49, "magnetic_order": "none"}, "notes_on_the_results": {"notes": ["Without the coupling, neither edge is a threefold level that lies clear of the other bands, so no split-off energy is given."]}, "run_times": {"this_property": ["r²SCAN+SOC single point with band energies (15 atoms, 36 k-points, with a search for the band edges over many further k-points): 15 s on 16 vCPUs (Intel Xeon)."]}}